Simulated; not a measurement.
{"formula": "Na3V(CO3)(PO4)", "space_group": "P2_1/m", "property": "magnetic ground state among collinear orders", "method": {"name": "r²SCAN+U (U = 1 eV on V)", "program": "dft", "known_error": "On oxides and halides with a U in our tests, it told rightly whether a magnet has a net moment or is an antiferromagnet in 158 of 184, missed measured ordered moments by 0.3 μB on average, and gave an order to 10 of 11 that really have none. Its competing phases and elements may have used any of our builds. Put on one zero, their energies agreed within 0.13 meV per atom in nine of ten, but about one magnetic run in fifty ended in another state."}, "notes": ["The moments are spins alone, and a site's is that within a sphere whose radius is about 0.4 of its atom's shortest bond.", "In our tests on oxides, the gap in r²SCAN with a U missed measured ones by 0.5 eV on average, and was about as often too wide as too narrow."], "caution": "Some of these results are doubtful; see the notes after them.", "structure": {"cell": {"a": 5.146, "b": 6.713, "c": 8.885, "beta": 91.04}, "sites": [["Na", "2e", 0.2288, 0.25, 0.0827], ["Na", "4f", 0.2529, 0.5069, 0.7297], ["V", "2e", 0.7778, 0.25, 0.655], ["C", "2e", 0.7187, 0.25, 0.9415], ["P", "2e", 0.2896, 0.25, 0.4116], ["O", "2e", 0.1548, 0.25, 0.5642], ["O", "2e", 0.5158, 0.25, 0.853], ["O", "2e", 0.5872, 0.25, 0.4393], ["O", "2e", 0.6976, 0.25, 0.0844], ["O", "2e", 0.9442, 0.25, 0.8795], ["O", "4f", 0.2126, 0.0666, 0.3154]], "relaxed_in": "r²SCAN+U (U = 1 eV on V)", "starting_structure": "a calculated one from the Materials Project"}, "values": {"magnetic_order": "antiferromagnetic", "kind_of_order_is_decided_in_this_method": true, "net_moment_μB_per_formula_unit": 0.0, "site_moments_μB": {"V": [2.26, -2.26]}, "list_of_orders": [{"order": "the ground state's order (spins opposed in half of the V–V pairs at 4.93 Å, all at 5.15 Å, half at 5.17 Å and half at 7.32 Å)", "energy_meV_per_magnetic_atom": -1.5}, {"order": "spins opposed in all of the V–V pairs at 4.93 Å, all at 5.15 Å, none at 5.17 Å and all at 7.32 Å", "energy_meV_per_magnetic_atom": -1.2}, {"order": "spins opposed in all of the V–V pairs at 4.93 Å, all at 5.15 Å, none at 5.17 Å and none at 7.32 Å", "energy_meV_per_magnetic_atom": -1.2}, {"order": "spins opposed in none of the V–V pairs at 4.93 Å, all at 5.15 Å, all at 5.17 Å and none at 7.32 Å", "energy_meV_per_magnetic_atom": -0.7}, {"order": "parallel spins", "energy_meV_per_magnetic_atom": 0}]}, "ground_state": {"method": "r²SCAN+U", "program": "dft", "energy_above_hull_meV_per_atom": 32}, "notes_on_the_results": {"notes": ["By their coarse meshes of k-points, the list's energies can be several meV off.", "Learned potentials relaxed some other structures of this formula and put them higher, and DFT didn't calculate them, so one may still be lower.", "Spins are opposed in half of the V–V pairs at 4.93 Å and in all at 5.15 Å. The spins form alternating (110) layers, 4.1 Å apart.", "This is the lowest state found from 11 collinear starts. The list's distances and energies, per V, are from rougher runs with fewer k-points, on the structure relaxed from parallel spins. With the full k-points, and relaxed only where that promised a gain, this state lies 1.5 meV per V below parallel spins. Relaxing this order promised next to no gain, so its structure is the one to which the parallel start relaxed. The list leaves out further states, from −0.7 up."]}}